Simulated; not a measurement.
{"formula": "Co", "space_group": "P6_3/mmc", "property": "sound speeds, the Debye temperature, and rough estimates of the thermal conductivity", "method": {"name": "Christoffel's equation for sound, starting from the crystal as relaxed in rev-vdW-DF2", "program": "VASP 6.6.1", "run_in": "rev-vdW-DF2", "by_quantity": ["Debye temperature, longitudinal speed of sound, transverse speed of sound: rev-vdW-DF2, from the elastic constants"], "in_general": "The elastic constants, from strained cells in the ground state's own method, give the speeds and the Debye temperature. Cahill's model gives the conductivity of a glass, and Slack's formula a rough one for the crystal, with no scattering calculated and the anharmonicity guessed from Poisson's ratio. In our test on 51 measured crystals, with r²SCAN's elastic constants, Slack's was typically off by a factor of 2.6, either way. The ground state's own program gives the stresses. Our own scripts fit the elastic constants to them, and apply the published formulas."}, "values": {"longitudinal_sound_speed_of_a_polycrystal_in_km/s": 6.41, "shear_sound_speed_of_a_polycrystal_in_km/s": 3.5, "Debye_mean_of_the_sound_speeds_in_km/s": 3.89, "highest_sound_speed_in_any_direction_in_km/s": 6.87, "lowest_sound_speed_in_any_direction_in_km/s": 3.35, "acoustic_impedance_of_a_polycrystal_in_MRayl": 59.1, "Debye_temperature_from_the_elastic_constants_in_K": 527, "least_lattice_thermal_conductivity_at_300_K_by_Cahill's_model_in_W/(m_K)": 1.27, "lattice_thermal_conductivity_at_300_K_by_Slack's_formula_in_W/(m_K)": null}, "structure": {"cell": {"a": 2.476, "c": 4}, "sites": [["Co", "2c", "1/3", "2/3", 0.25]], "relaxed_in": "rev-vdW-DF2", "starting_structure": "a measured one from the Crystallography Open Database"}, "notes_on_the_results": {"notes": ["Sound, from the elastic constants by VASP's rev-vdW-DF2: in a polycrystal 6.41 km/s lengthwise and 3.50 in shear, from a bulk modulus of 229 GPa, a shear modulus of 113 GPa and a density of 9.22 g/cm³. Its acoustic impedance is 59.1 MRayl.", "The three waves' speeds in km/s are 6.48, 3.35 and 3.35 along a; 6.87, 3.35 and 3.35 along c. Over all directions they range from 3.35 to 6.87.", "Debye temperature: 527 K, from a mean speed of 3.89 km/s, which is over the single crystal's directions and weights the slowest waves most.", "Cahill's model gives 1.27 W/(m K) at 300 K for the conductivity that its lattice would have as a glass, which is roughly the least that it could have.", "In rev-vdW-DF2 it is a metal, whose electrons carry and scatter heat, so Slack's estimate is left out."]}, "run_times": {"this_calculation": ["The learned potential PET-OMat, finite-difference Hessian to precondition DFT's relaxation, 5 runs (2 atoms): 1 to 9 s each on 4 vCPUs (AMD EPYC), summing to 21 s.", "VASP, rev-vdW-DF2 relaxation in a fixed cell for the elastic constants, 5 runs (2 atoms, 22,869 k-points, spin-polarised): from 2.6 min (1 step) to 75 min (3 steps) on 16 vCPUs, summing to 2.6 h.", "Together these used 41 vCPU-hours."]}}